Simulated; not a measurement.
{"material": "amorphous B₆₀Si₂₁Na₁₉ oxide", "family": "silicate glasses and oxynitrides", "design": {"base": "B", "second": "Si", "second_percent": 21, "third": "Na", "third_percent": 19, "fourth": null, "fourth_percent": 0, "nitrogen": 0}, "nominal_atomic_percent": {"B": 24.84, "Na": 7.87, "O": 58.59, "Si": 8.7}, "method": "One cell of this glass, which learned potentials quenched from the melt and DFT then relaxed. One cell's values scatter about the glass's. Springs kept the hot anions from pairing. So fast a quench leaves more disorder than a real glass has, and the composition may really crystallise or unmix. VASP then calculated the cells in r²SCAN+rVV10 at one k-point, without spin. A cell counts as relaxed if no force is over 0.15 eV/Å. A learned potential proposes how the ions follow a strain or a field, and directions in which it slides are pinned. That can leave one cell's modulus a fifth too high. The moduli are Voigt's averages, an upper bound. Neighbours are counted within 1.32 times the cation's usual distance to its three nearest anions, and their means are over the cations. The mean bond length averages each kind of bond's median. The formation energy is from the elements' crystals and molecules, whose runs had their own cutoff and k-meshes, with no correction. The electrons' responses are plain r²SCAN's. The spectrum is of independent electrons on a finer mesh, with the empty bands raised by HSE06's shift. Tauc's line is fitted where α is 30,000 to 200,000 per cm, and no gap is given where it ends well below the cells' lowest transitions. The index is at 633 nm, from ε∞ in a finite field, with that spectrum's dispersion.", "check_against_measurements": {"summary": "Against measurements on dense films and bulk glasses of oxides and oxynitrides, this method's mean error, and its root-mean-square error in a change, were: density 1% low and 5% (45 cases); Young's modulus 18% low and 21% (29 cases); index 1% high and 3% (34 cases); dielectric constant κ 3% low and 37% (76 cases); Tauc gap 13% low and 23% (31 cases, and 1 with no value). Over amorphous materials of all sorts, they were 1% high and 2% for 50 bond lengths, and 1% high and 13% for 53 coordination numbers. No formation energy or thermal conductivity was compared.", "properties": {"density": {"bar": "met", "least_change_taken_as_resolved": "12%"}, "Young's modulus": {"bar": "missed, with an error in a change of 21% (23% among films), against a bar of 11% and 64% for predicting no change", "least_change_taken_as_resolved": "26%"}, "refractive index": {"bar": "missed, with an error in a change of 4.1% among films, against a bar of 3.5% and 19% for predicting no change", "least_change_taken_as_resolved": "7%"}, "dielectric constant κ": {"bar": "missed, with an error in a change of 37% (45% among films), against a bar of 15% and 90% for predicting no change", "least_change_taken_as_resolved": "57%"}, "Tauc gap": {"bar": "missed, with an error in a change of 23%, against a bar of 9% and 39% for predicting no change", "least_change_taken_as_resolved": "26%"}, "mean bond length": {"bar": "missed, with an error in a change of 2.7% among films, against a bar of 2% and 22% for predicting no change", "least_change_taken_as_resolved": "4%"}, "mean coordination number": {"bar": "missed, with an error in a change of 13% (15% among films), against a bar of 10% and 69% for predicting no change", "least_change_taken_as_resolved": "17%"}}}, "atoms_in_the_cell": {"B": 26, "Na": 8, "O": 61, "Si": 9}, "density_g_per_cm3": 2.043, "youngs_modulus_gpa": 32.844, "mean_coordination": 3.744, "mean_bond_length_angstrom": 1.728, "formation_energy_ev_per_atom": -2.575, "static_dielectric_constant": 4.479, "refractive_index": 1.468, "tauc_gap_ev": 7.214, "bulk_modulus_gpa": 17.671, "shear_modulus_gpa": 13.798, "electronic_dielectric_constant": 2.129, "hse06_gap_between_levels_at_gamma_ev": 5.545, "failures": [], "structure_from_the_learned_potential": {"cubic_cell_side_angstrom": 11.437, "positions_angstrom": {"B": [[3.274, 1.061, 11.085], [9.591, 2.954, 6.344], [5.498, 6.695, 3.787], [9.856, 8.933, 9.163], [4.785, 4.688, 2.228], [7.527, 8.664, 8.339], [10.128, 1.146, 4.677], [11.0, 2.718, 2.854], [4.412, 10.511, 0.609], [11.096, 5.044, 3.564], [0.353, 8.859, 10.808], [10.206, 2.961, 0.46], [0.005, 8.493, 7.088], [8.044, 1.898, 0.046], [3.1, 7.562, 3.584], [6.442, 5.097, 6.702], [0.062, 6.584, 0.603], [5.567, 8.485, 0.305], [1.018, 1.466, 5.769], [5.905, 2.536, 2.851], [9.405, 5.829, 1.742], [6.113, 3.23, 5.197], [7.206, 0.634, 1.789], [4.507, 10.484, 7.921], [6.133, 9.367, 6.454], [7.085, 8.525, 4.339]], "Na": [[7.729, 4.937, 3.841], [6.587, 0.243, 9.902], [3.215, 3.277, 4.384], [8.838, 3.732, 9.312], [4.094, 1.921, 7.463], [5.361, 2.948, 11.237], [3.902, 7.41, 6.46], [1.29, 2.989, 10.892]], "O": [[0.548, 9.722, 0.754], [8.496, 9.093, 9.203], [8.908, 2.632, 0.852], [9.861, 10.292, 2.298], [6.373, 7.541, 0.853], [11.225, 8.06, 5.797], [0.571, 7.514, 11.217], [4.801, 3.274, 2.521], [1.144, 10.896, 2.64], [5.446, 5.441, 3.304], [10.391, 8.516, 7.948], [1.431, 9.405, 10.066], [9.897, 5.339, 2.926], [7.24, 5.738, 10.512], [10.507, 9.152, 10.313], [5.574, 9.782, 0.753], [6.99, 4.982, 8.03], [3.226, 10.277, 8.462], [6.219, 1.592, 1.906], [2.99, 7.614, 8.863], [2.126, 1.973, 5.985], [7.821, 0.576, 0.578], [10.144, 6.447, 0.789], [1.278, 8.851, 7.418], [5.565, 4.972, 0.97], [4.705, 8.24, 10.706], [4.958, 2.848, 5.659], [5.226, 0.095, 8.18], [3.36, 4.977, 2.079], [4.379, 7.47, 4.019], [6.983, 4.143, 5.819], [2.032, 0.64, 0.251], [4.882, 5.916, 9.413], [10.58, 3.29, 10.688], [6.757, 7.598, 8.674], [10.538, 1.567, 3.361], [4.402, 0.221, 11.319], [9.398, 11.358, 4.661], [0.348, 6.02, 4.22], [3.363, 2.186, 10.449], [0.948, 5.761, 1.278], [7.286, 9.367, 7.202], [6.206, 9.239, 5.106], [7.452, 11.24, 2.826], [4.89, 9.446, 7.022], [3.047, 6.301, 11.247], [2.719, 7.462, 2.273], [8.275, 9.034, 3.933], [2.177, 7.807, 4.585], [5.599, 6.04, 6.377], [0.032, 3.747, 3.711], [7.416, 2.292, 10.4], [11.335, 0.895, 5.57], [11.155, 2.951, 1.521], [3.283, 10.042, 1.241], [9.331, 2.223, 5.32], [9.861, 3.659, 7.314], [0.033, 8.452, 3.176], [6.756, 7.251, 3.938], [8.053, 5.684, 1.603], [6.662, 2.776, 3.947]], "Si": [[6.476, 6.068, 9.097], [1.843, 10.764, 1.15], [3.882, 6.995, 10.067], [2.549, 6.127, 1.336], [11.364, 9.819, 2.341], [2.222, 9.066, 8.727], [8.74, 10.527, 3.474], [6.787, 5.967, 0.619], [0.555, 7.603, 4.457]]}}, "structure_relaxed_by_dft": {"cubic_cell_side_angstrom": 11.124, "positions_angstrom": {"B": [[3.134, 1.333, 10.642], [8.961, 2.541, 6.345], [5.401, 5.906, 4.179], [9.545, 8.871, 9.015], [4.654, 4.372, 2.141], [7.43, 8.571, 8.005], [9.767, 0.766, 4.834], [10.628, 2.481, 3.078], [4.438, 10.587, 0.51], [10.771, 4.888, 3.535], [0.469, 8.952, 10.476], [9.835, 3.055, 0.829], [11.007, 8.402, 6.919], [7.733, 1.934, 0.513], [3.148, 7.253, 3.583], [6.295, 4.691, 6.214], [0.189, 6.65, 0.417], [5.54, 8.513, 0.039], [0.843, 1.44, 5.944], [5.409, 1.981, 2.64], [9.268, 5.881, 1.593], [5.841, 2.808, 4.934], [6.754, 0.181, 2.04], [4.557, 10.446, 7.504], [6.158, 9.135, 6.125], [7.101, 7.713, 4.169]], "Na": [[7.574, 4.153, 3.184], [6.626, 0.219, 9.684], [2.979, 3.431, 4.494], [8.529, 3.689, 9.274], [3.767, 1.933, 7.504], [5.143, 3.094, 10.69], [3.94, 7.309, 6.285], [1.207, 3.246, 11.038]], "O": [[0.687, 9.635, 0.761], [8.169, 8.996, 9.089], [8.54, 2.752, 1.327], [9.596, 9.964, 2.179], [6.234, 7.523, 0.646], [10.889, 7.74, 5.723], [0.725, 7.556, 10.694], [4.67, 2.898, 1.97], [1.187, 10.778, 2.683], [5.127, 4.709, 3.445], [9.993, 8.299, 7.825], [1.509, 9.609, 9.742], [9.725, 5.215, 2.706], [6.905, 5.597, 10.042], [10.273, 9.263, 10.062], [5.598, 9.815, 0.462], [6.643, 4.759, 7.567], [3.193, 10.354, 7.892], [5.454, 0.7, 2.125], [2.8, 7.729, 8.445], [1.857, 2.137, 6.089], [7.567, 0.637, 1.059], [9.991, 6.682, 0.764], [1.027, 9.106, 7.147], [5.479, 4.943, 1.017], [4.751, 8.301, 10.055], [4.713, 2.603, 5.552], [5.332, 0.271, 7.912], [3.239, 4.728, 1.898], [4.338, 6.895, 4.027], [6.853, 3.687, 5.456], [2.002, 0.961, 0.336], [4.653, 6.011, 8.721], [10.124, 3.615, 10.812], [6.8, 7.355, 8.018], [10.21, 1.314, 3.572], [4.289, 0.526, 10.79], [9.255, 10.56, 4.692], [0.458, 5.824, 4.093], [3.11, 2.407, 9.903], [1.022, 5.695, 0.982], [7.25, 9.378, 6.94], [6.267, 8.474, 4.962], [7.137, 10.42, 2.986], [4.89, 9.412, 6.57], [3.215, 6.364, 10.874], [2.748, 7.28, 2.256], [8.294, 8.241, 3.728], [2.226, 7.625, 4.583], [5.466, 5.628, 5.676], [10.932, 3.579, 3.912], [7.203, 2.274, 10.48], [10.937, 0.698, 5.806], [10.867, 2.683, 1.74], [3.376, 10.063, 1.226], [8.748, 1.651, 5.439], [9.285, 3.324, 7.24], [0.158, 8.295, 3.138], [6.713, 6.471, 3.798], [7.952, 5.676, 1.344], [6.238, 2.251, 3.697]], "Si": [[6.274, 5.951, 8.585], [1.916, 10.74, 1.206], [3.781, 7.092, 9.569], [2.609, 6.03, 1.219], [0.019, 9.661, 2.32], [2.133, 9.244, 8.316], [8.561, 9.827, 3.446], [6.614, 5.941, 0.505], [0.622, 7.407, 4.404]]}}, "run_times": ["melt and quench on the learned potential PET-MAD-S 1.6 (with VASP's single points, to correct its pressure), 6 runs (96 to 104 atoms): 5,805 to 12,353 s each on 4 vCPUs (AMD EPYC, Intel Xeon).", "r²SCAN+rVV10 relaxation in VASP, 6 runs (96 to 104 atoms): 871 to 3,485 s each on 16 vCPUs (AMD EPYC, Intel Xeon).", "r²SCAN response to a field in VASP, 4 runs (99 to 104 atoms): 1,269 to 1,966 s each on 16 vCPUs (AMD EPYC, Intel Xeon).", "r²SCAN response to a field in VASP (again, by damped steps, as the Born charges had missed their sum rule) (104 atoms): 1,589 s on 16 vCPUs (Intel Xeon).", "r²SCAN+rVV10 force constants in VASP, 4 runs (99 to 104 atoms): 961 to 1,463 s each on 16 vCPUs (AMD EPYC).", "r²SCAN+rVV10 elastic constants in VASP, 6 runs (96 to 104 atoms): 1,366 to 3,454 s each on 16 vCPUs (AMD EPYC, Intel Xeon).", "HSE06 levels in VASP, 4 runs (99 to 104 atoms): 116 to 213 s each on 16 vCPUs (AMD EPYC).", "r²SCAN optical spectrum in VASP, 4 runs (99 to 104 atoms): 530 to 1,034 s each on 16 vCPUs (AMD EPYC, Intel Xeon)."]}